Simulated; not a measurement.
{"formula": "Mg14SnSi", "space_group": "P-6m2", "property": "Mössbauer parameters", "of": {"nucleus": "119Sn"}, "method": {"name": "r²SCAN", "program": "dft", "known_error": "In our tests its isomer shifts missed 27 measured ones by 0.12 mm/s on average, and its splittings were typically a quarter off, and too large for tin(II)."}, "notes": ["The parameters are for atoms at rest. Velocities are for the γ ray of 23.87 keV. The splitting has the sign of eQVzz, for the excited level's tabulated quadrupole moment Q of −132 mb (Stone, IAEA, INDC(NDS)-0833, 2021).", "The isomer shift is against CaSnO₃ or SnO₂, from the density at the nucleus by a straight line that is fitted to the measured shifts of 27 sites. How well it ranks similar crystals hasn't been tested.", "Spin–orbit coupling is left out, which can move the gradients at and beside Sn. In our tests it moved some heavy elements' by next to nothing, and Bi's in Bi₂Se₃ by over half."], "caution": "The crystal's structure or ground state is in some doubt; see the notes after the results.", "values": {"sites": {"Sn": {"isomer_shift_mm_per_s": 2.26, "quadrupole_splitting_mm_per_s": -0.3, "Vzz_1e21_V_per_m2": 3.6, "asymmetry": 0, "Vzz_axis": "along c"}}}, "structure": {"cell": {"a": 6.274, "c": 10.206}, "sites": [["Mg", "2g", 0, 0, 0.2494], ["Mg", "3j", 0.8329, 0.1671, 0], ["Mg", "3k", 0.8352, 0.1648, 0.5], ["Mg", "6n", 0.4988, 0.5012, 0.2574], ["Sn", "1c", "1/3", "2/3", 0], ["Si", "1d", "1/3", "2/3", 0.5]], "relaxed_in": "r²SCAN", "starting_structure": "a calculated one from the Materials Project"}, "ground_state": {"method": "r²SCAN", "program": "dft", "energy_above_hull_meV_per_atom": 95, "magnetic_order": "none"}, "notes_on_the_results": {"notes": ["At Sn, a coarser mesh of k-points changes the quadrupole splitting by 0.03 mm/s.", "By Löwdin's projections, Sn's valence shell holds 1.85 s and 4.15 p electrons, of which the p orbital along the axis of Vzz holds 1.36 electrons, and the two across it 1.39 each on average. These counts move charge from anions to cations, so they compare only between sites with like neighbours, and to about 0.03 electron. In our tests an imbalance of under 0.2 electron followed the gradient poorly. In a few test crystals an s electron was worth about +3.6 mm/s of shift, and a p electron −0.4.", "The remaining notes are on the crystal's structure and ground state.", "Learned potentials relaxed some other structures of this formula and put them higher, and DFT didn't calculate them, so one may still be lower."]}, "run_times": {"this_property": ["r²SCAN single point with electric field gradients (16 atoms, 700 k-points): 16 s on 16 vCPUs (AMD EPYC).", "r²SCAN single point with electric field gradients (16 atoms, 320 k-points): 27 s on 4 vCPUs (Intel Xeon).", "r²SCAN single point (16 atoms, 847 k-points): 31 s on 16 vCPUs (Intel Xeon).", "Together these used 14 vCPU-minutes."]}}